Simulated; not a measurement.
{"series": "Permittivity and gap: perovskite SrSnO₃, as a (001) film under biaxial strain", "what_changes": "the strain", "about": "These values are gathered from the members' own records, and the series may have further members that aren't given here. A pair of members is compared in the methods that have both. The methods disagree on it if two put it in opposite orders, each by more than any stated margin, and it's otherwise too close to tell if one is within that margin. Signs are counted likewise. A percentage is null where the mean size is within the margin. Agreement between methods doesn't show that they're right.", "quantities": [{"quantity": "1000 over the static permittivity normal to the film", "methods_and_checks": ["DFT in VASP at 0 K, in small ordered cells, from structures that the learned potential PET-MAD proposed. Each functional has its own relaxations. A ferroelectric cell's permittivity is that of one frozen domain. So a dopant or strain that makes it more polar can lower it here, and yet raise it at room temperature, by bringing the Curie point nearer. No such permittivity has a check against measurements. Of the checks against measurements that bear on such cells, r²SCAN+rVV10 passed 2 and missed 1, as the members' records say."], "members": [{"member": "−3%", "note": "Its own record lists a doubt.", "r²SCAN+rVV10": 60.9, "PBEsol": 56.0, "LDA": 60.2}, {"member": "−2%", "r²SCAN+rVV10": 56.9, "PBEsol": 55.0, "LDA": 58.8}, {"member": "−1%", "r²SCAN+rVV10": 61.0, "PBEsol": 57.7, "LDA": 61.9}, {"member": "0%", "r²SCAN+rVV10": 62.9, "PBEsol": 60.0, "LDA": 63.8}, {"member": "+1%", "r²SCAN+rVV10": 63.2, "PBEsol": 57.0, "LDA": 61.0}, {"member": "+2%", "r²SCAN+rVV10": 64.4, "PBEsol": 58.3, "LDA": 62.5}, {"member": "+3%", "r²SCAN+rVV10": 64.5, "PBEsol": 58.7, "LDA": 63.0}], "agreement": {"margin": 0.6, "all methods": {"on_each_member's_sign": {"agree": 7, "disagree": 0}, "on_each_pair's_order": {"agree": 14, "disagree": 3, "too_close_to_tell": 4}}, "PBEsol against r²SCAN+rVV10": {"on_each_member's_sign": {"agree": 7, "disagree": 0}, "on_each_pair's_order": {"agree": 14, "disagree": 3, "too_close_to_tell": 4}, "mean_difference": -4.44, "mean_absolute_difference_as_percent_of_the_mean_size": 7.2, "mean_absolute_difference_in_changes_between_members_as_percent_of_their_mean_size": 68.1}, "LDA against r²SCAN+rVV10": {"on_each_member's_sign": {"agree": 7, "disagree": 0}, "on_each_pair's_order": {"agree": 14, "disagree": 3, "too_close_to_tell": 4}, "mean_difference": -0.371, "mean_absolute_difference_as_percent_of_the_mean_size": 2.3, "mean_absolute_difference_in_changes_between_members_as_percent_of_their_mean_size": 63.4}}}, {"quantity": "1000 over the mean static permittivity", "methods_and_checks": ["DFT in VASP at 0 K, in small ordered cells, from structures that the learned potential PET-MAD proposed. Each functional has its own relaxations. A ferroelectric cell's permittivity is that of one frozen domain. So a dopant or strain that makes it more polar can lower it here, and yet raise it at room temperature, by bringing the Curie point nearer. No such permittivity has a check against measurements. Of the checks against measurements that bear on such cells, r²SCAN+rVV10 passed 2 and missed 1, as the members' records say."], "members": [{"member": "−3%", "note": "Its own record lists a doubt.", "r²SCAN+rVV10": 65.1, "PBEsol": 57.7, "LDA": 61.4}, {"member": "−2%", "r²SCAN+rVV10": 63.9, "PBEsol": 61.8, "LDA": 65.4}, {"member": "−1%", "r²SCAN+rVV10": 64.5, "PBEsol": 60.5, "LDA": 64.5}, {"member": "0%", "r²SCAN+rVV10": 62.3, "PBEsol": 58.2, "LDA": 62.1}, {"member": "+1%", "r²SCAN+rVV10": 60.4, "PBEsol": 56.6, "LDA": 60.7}, {"member": "+2%", "r²SCAN+rVV10": 57.3, "PBEsol": 54.1, "LDA": 58.3}, {"member": "+3%", "r²SCAN+rVV10": 53.2, "PBEsol": 50.7, "LDA": 55.1}], "agreement": {"margin": 0.6, "all methods": {"on_each_member's_sign": {"agree": 7, "disagree": 0}, "on_each_pair's_order": {"agree": 17, "disagree": 2, "too_close_to_tell": 2}}, "PBEsol against r²SCAN+rVV10": {"on_each_member's_sign": {"agree": 7, "disagree": 0}, "on_each_pair's_order": {"agree": 17, "disagree": 1, "too_close_to_tell": 3}, "mean_difference": -3.87, "mean_absolute_difference_as_percent_of_the_mean_size": 6.4, "mean_absolute_difference_in_changes_between_members_as_percent_of_their_mean_size": 37.1}, "LDA against r²SCAN+rVV10": {"on_each_member's_sign": {"agree": 7, "disagree": 0}, "on_each_pair's_order": {"agree": 17, "disagree": 2, "too_close_to_tell": 2}, "mean_difference": 0.114, "mean_absolute_difference_as_percent_of_the_mean_size": 2.0, "mean_absolute_difference_in_changes_between_members_as_percent_of_their_mean_size": 39.6}}}, {"quantity": "the permittivity between fields of ±1 MV/cm normal to the film", "methods_and_checks": ["DFT in VASP at 0 K, in small ordered cells, from structures that the learned potential PET-MAD proposed. Each functional has its own relaxations. For such cells it has no check against measurements."], "members": [{"member": "−3%", "note": "Its own record lists a doubt.", "r²SCAN+rVV10": 16.4, "PBEsol": 17.9, "LDA": 16.6}, {"member": "−2%", "r²SCAN+rVV10": 17.6, "PBEsol": 18.1, "LDA": 17.0}, {"member": "−1%", "r²SCAN+rVV10": 16.4, "PBEsol": 17.3, "LDA": 16.1}, {"member": "0%", "r²SCAN+rVV10": 15.8, "PBEsol": 16.6, "LDA": 15.6}, {"member": "+1%", "r²SCAN+rVV10": 16.1, "PBEsol": 17.4, "LDA": 16.2}, {"member": "+2%", "r²SCAN+rVV10": 15.7, "PBEsol": 17.0, "LDA": 15.9}, {"member": "+3%", "r²SCAN+rVV10": 15.6, "PBEsol": 16.9, "LDA": 15.8}], "agreement": {"margin": 0.5, "all methods": {"on_each_member's_sign": {"agree": 7, "disagree": 0}, "on_each_pair's_order": {"agree": 8, "disagree": 0, "too_close_to_tell": 13}}, "PBEsol against r²SCAN+rVV10": {"on_each_member's_sign": {"agree": 7, "disagree": 0}, "on_each_pair's_order": {"agree": 9, "disagree": 0, "too_close_to_tell": 12}, "mean_difference": 1.09, "mean_absolute_difference_as_percent_of_the_mean_size": 6.7, "mean_absolute_difference_in_changes_between_members_as_percent_of_their_mean_size": 55.0}, "LDA against r²SCAN+rVV10": {"on_each_member's_sign": {"agree": 7, "disagree": 0}, "on_each_pair's_order": {"agree": 8, "disagree": 0, "too_close_to_tell": 13}, "mean_difference": -0.0571, "mean_absolute_difference_as_percent_of_the_mean_size": 1.6, "mean_absolute_difference_in_changes_between_members_as_percent_of_their_mean_size": 47.5}}}, {"quantity": "the gap, in eV", "methods_and_checks": ["DFT in VASP at 0 K, in small ordered cells, from structures that the learned potential PET-MAD proposed. Each functional has its own relaxations, but for the hybrids and any G₀W₀, which are on the r²SCAN+rVV10 structures. Of the checks against measurements that bear on such cells, HSE06 passed 1 and missed none, as the members' records say."], "members": [{"member": "−3%", "note": "Its own record lists a doubt.", "r²SCAN+rVV10": 2.99, "PBEsol": 2.23, "LDA": 2.52, "HSE06": 3.99, "dielectric-dependent hybrid": 4.54}, {"member": "−2%", "r²SCAN+rVV10": 2.88, "PBEsol": 2.19, "LDA": 2.45, "HSE06": 3.86, "dielectric-dependent hybrid": 4.41}, {"member": "−1%", "r²SCAN+rVV10": 2.78, "PBEsol": 2.1, "LDA": 2.36, "HSE06": 3.75, "dielectric-dependent hybrid": 4.29}, {"member": "0%", "r²SCAN+rVV10": 2.67, "PBEsol": 2.0, "LDA": 2.26, "HSE06": 3.63, "dielectric-dependent hybrid": 4.14}, {"member": "+1%", "r²SCAN+rVV10": 2.54, "PBEsol": 1.9, "LDA": 2.16, "HSE06": 3.49, "dielectric-dependent hybrid": 3.97}, {"member": "+2%", "r²SCAN+rVV10": 2.41, "PBEsol": 1.8, "LDA": 2.04, "HSE06": 3.35, "dielectric-dependent hybrid": 3.8}, {"member": "+3%", "r²SCAN+rVV10": 2.28, "PBEsol": 1.7, "LDA": 1.93, "HSE06": 3.21, "dielectric-dependent hybrid": 3.64}], "agreement": {"margin": 0.02, "all methods": {"on_each_member's_sign": {"agree": 7, "disagree": 0}, "on_each_pair's_order": {"agree": 21, "disagree": 0}}, "PBEsol against r²SCAN+rVV10": {"on_each_member's_sign": {"agree": 7, "disagree": 0}, "on_each_pair's_order": {"agree": 21, "disagree": 0}, "mean_difference": -0.661, "mean_absolute_difference_as_percent_of_the_mean_size": 25.0, "mean_absolute_difference_in_changes_between_members_as_percent_of_their_mean_size": 22.4}, "LDA against r²SCAN+rVV10": {"on_each_member's_sign": {"agree": 7, "disagree": 0}, "on_each_pair's_order": {"agree": 21, "disagree": 0}, "mean_difference": -0.404, "mean_absolute_difference_as_percent_of_the_mean_size": 15.3, "mean_absolute_difference_in_changes_between_members_as_percent_of_their_mean_size": 15.7}, "HSE06 against r²SCAN+rVV10": {"on_each_member's_sign": {"agree": 7, "disagree": 0}, "on_each_pair's_order": {"agree": 21, "disagree": 0}, "mean_difference": 0.961, "mean_absolute_difference_as_percent_of_the_mean_size": 36.3, "mean_absolute_difference_in_changes_between_members_as_percent_of_their_mean_size": 9.4}, "dielectric-dependent hybrid against r²SCAN+rVV10": {"on_each_member's_sign": {"agree": 7, "disagree": 0}, "on_each_pair's_order": {"agree": 21, "disagree": 0}, "mean_difference": 1.46, "mean_absolute_difference_as_percent_of_the_mean_size": 55.2, "mean_absolute_difference_in_changes_between_members_as_percent_of_their_mean_size": 28.1}}}]}